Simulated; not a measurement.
{"series": "Fe on Ga's site in ordered InGaZnO4, at each charge, as a scatterer of heat", "what_changes": "the charge", "about": "These values are gathered from the members' own records, and the series may have further members that aren't given here. A pair of members is compared in the methods that have both. The methods disagree on it if two put it in opposite orders, each by more than any stated margin, and it's otherwise too close to tell if one is within that margin. Signs are counted likewise. A percentage is null where the mean size is within the margin. Agreement between methods doesn't show that they're right.", "quantities": [{"quantity": "the thermal resistivity that 1e20 defects per cm³ add at 300 K, in m K/kW", "methods_and_checks": ["Each value is from VASP's force constants in that method, our T-matrix for one defect, and phono3py's Boltzmann equation, with our own sum over the three lowest branches. HSE06 and PBEsol take part of their force constants from r²SCAN, so the three aren't independent. Scattering by free carriers is left out, and for dopants that give them the measured added resistivity is typically four times r²SCAN's. For other impurities r²SCAN's is typically off by a factor of 1.6, either way. Both missed our pass mark of 1.5. Defects nearly always lower the conductivity, so the tally of signs says little here."], "members": [{"member": "a charge of +1", "r²SCAN": 1.49, "HSE06": 1.57, "PBEsol": 1.64}, {"member": "a charge of 0", "r²SCAN": 0.271, "HSE06": 0.243, "PBEsol": 0.342}], "agreement": {"all methods": {"on_each_member's_sign": {"agree": 2, "disagree": 0}, "on_each_pair's_order": {"agree": 1, "disagree": 0}}, "HSE06 against r²SCAN": {"on_each_member's_sign": {"agree": 2, "disagree": 0}, "on_each_pair's_order": {"agree": 1, "disagree": 0}, "mean_difference": 0.026, "mean_absolute_difference_as_percent_of_the_mean_size": 6.1, "mean_absolute_difference_in_changes_between_members_as_percent_of_their_mean_size": 8.9}, "PBEsol against r²SCAN": {"on_each_member's_sign": {"agree": 2, "disagree": 0}, "on_each_pair's_order": {"agree": 1, "disagree": 0}, "mean_difference": 0.11, "mean_absolute_difference_as_percent_of_the_mean_size": 12.5, "mean_absolute_difference_in_changes_between_members_as_percent_of_their_mean_size": 6.5}}}, {"quantity": "the fall in the conductivity, as a mean over directions, at 300 K with 1e20 defects per cm³, in per cent", "methods_and_checks": ["Each value is from VASP's force constants in that method, our T-matrix for one defect, and phono3py's Boltzmann equation, with our own sum over the three lowest branches. HSE06 and PBEsol take part of their force constants from r²SCAN, so the three aren't independent. Scattering by free carriers is left out, and for dopants that give them the measured added resistivity is typically four times r²SCAN's. For other impurities r²SCAN's is typically off by a factor of 1.6, either way. Both missed our pass mark of 1.5. Defects nearly always lower the conductivity, so the tally of signs says little here."], "members": [{"member": "a charge of +1", "r²SCAN": 3.6, "HSE06": 3.9, "PBEsol": 3.7}, {"member": "a charge of 0", "r²SCAN": 0.7, "HSE06": 0.6, "PBEsol": 0.8}], "agreement": {"margin": 1.0, "all methods": {"on_each_member's_sign": {"agree": 1, "disagree": 0, "too_close_to_tell": 1}, "on_each_pair's_order": {"agree": 1, "disagree": 0}}, "HSE06 against r²SCAN": {"on_each_member's_sign": {"agree": 1, "disagree": 0, "too_close_to_tell": 1}, "on_each_pair's_order": {"agree": 1, "disagree": 0}, "mean_difference": 0.1, "mean_absolute_difference_as_percent_of_the_mean_size": 9.3, "mean_absolute_difference_in_changes_between_members_as_percent_of_their_mean_size": 13.8}, "PBEsol against r²SCAN": {"on_each_member's_sign": {"agree": 1, "disagree": 0, "too_close_to_tell": 1}, "on_each_pair's_order": {"agree": 1, "disagree": 0}, "mean_difference": 0.1, "mean_absolute_difference_as_percent_of_the_mean_size": 4.7, "mean_absolute_difference_in_changes_between_members_as_percent_of_their_mean_size": 0.0}}}, {"quantity": "the guest's mean stiffness against being moved alone, as a change in per cent from that of the atom that it replaces", "methods_and_checks": ["Each value is from VASP's force constants in that method, our T-matrix for one defect, and phono3py's Boltzmann equation, with our own sum over the three lowest branches. HSE06 and PBEsol take part of their force constants from r²SCAN, so the three aren't independent. Scattering by free carriers is left out, and for dopants that give them the measured added resistivity is typically four times r²SCAN's. For other impurities r²SCAN's is typically off by a factor of 1.6, either way. Both missed our pass mark of 1.5."], "members": [{"member": "a charge of +1", "r²SCAN": 17.0, "HSE06": 24.0, "PBEsol": 19.0}, {"member": "a charge of 0", "r²SCAN": -9.0, "HSE06": -3.0, "PBEsol": -9.0}], "agreement": {"margin": 2.0, "all methods": {"on_each_member's_sign": {"agree": 2, "disagree": 0}, "on_each_pair's_order": {"agree": 1, "disagree": 0}}, "HSE06 against r²SCAN": {"on_each_member's_sign": {"agree": 2, "disagree": 0}, "on_each_pair's_order": {"agree": 1, "disagree": 0}, "mean_difference": 6.5, "mean_absolute_difference_as_percent_of_the_mean_size": 50.0, "mean_absolute_difference_in_changes_between_members_as_percent_of_their_mean_size": 3.8}, "PBEsol against r²SCAN": {"on_each_member's_sign": {"agree": 2, "disagree": 0}, "on_each_pair's_order": {"agree": 1, "disagree": 0}, "mean_difference": 1.0, "mean_absolute_difference_as_percent_of_the_mean_size": 7.7, "mean_absolute_difference_in_changes_between_members_as_percent_of_their_mean_size": 7.7}}}]}